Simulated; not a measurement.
{"formula": "Zr3Ta2C5", "space_group": "R-3m", "property": "shifts of the vibrations at Γ with pressure", "method": {"name": "harmonic modes at Γ, from force constants by perturbation theory in r²SCAN, in cells with 2% less and more volume, with the shape and atoms relaxed", "program": "The DFT code, with our own scripts for the modes and their slopes", "known_error": "In our only test on a metal, Sb, the slope was nearly twice the measured one, while in 14 insulators without moments, half of 62 measured slopes, all under 10 cm⁻¹ per GPa, were met within 0.4."}, "notes": ["A Grüneisen parameter is −d ln ν/d ln V, and a slope is that times the frequency over the bulk modulus, both at zero pressure and 0 K.", "In our tests, two codes' Grüneisen parameters differed by up to 0.15 for lines above 170 cm⁻¹, and mostly by up to 0.4 for those from 90 to 150, and none under 90 was compared. For a line near 90 cm⁻¹ that pressure softens fast, they were −5.9 and −4.4.", "In our tests on 20 non-magnetic metals in r²SCAN, 1.5 times the k-points along each axis changed the highest line's Grüneisen parameter by 3% or less in 18, and by 10 and 14% in the other two.", "The k-points can move a metal's low modes far: in our tests a denser mesh raised one by half in one metal, and made a large imaginary one real in another.", "The values leave out spin–orbit coupling."], "caution": "Some of these results are doubtful; see the notes after them.", "structure": {"cell": {"a": 3.25, "c": 39.999}, "sites": [["Zr", "3a", 0, 0, 0], ["Zr", "6c", 0, 0, 0.2008], ["Ta", "6c", 0, 0, 0.3995], ["C", "3b", 0, 0, 0.5], ["C", "6c", 0, 0, 0.0972], ["C", "6c", 0, 0, 0.2984]], "relaxed_in": "r²SCAN", "starting_structure": "a calculated one, made by putting other elements into a structure from the Materials Project or the Crystallography Open Database and relaxing it with the learned potential PET-OMat"}, "values": {"highest_mode_slope_cm-1_per_GPa": 3.0, "highest_mode_gruneisen_parameter": 1.23, "least_gruneisen_parameter_of_modes_from_50_cm-1": 1.23, "modes": [{"frequency_cm-1": 81, "symmetry": "Eg", "allowed_in": "Raman", "gruneisen_parameter": 2.7, "slope_cm-1_per_GPa": 0.8, "kinetic_energy_and_motion": "Ta 94%"}, {"frequency_cm-1": 109, "symmetry": "Eu", "allowed_in": "infrared", "gruneisen_parameter": 2.4, "slope_cm-1_per_GPa": 1.0, "kinetic_energy_and_motion": "Zr 71%, Ta 25%"}, {"frequency_cm-1": 135, "symmetry": "Eu", "allowed_in": "infrared", "gruneisen_parameter": 2.7, "slope_cm-1_per_GPa": 1.3, "kinetic_energy_and_motion": "Zr 76%, Ta 21%"}, {"frequency_cm-1": 141, "symmetry": "A1g", "allowed_in": "Raman", "gruneisen_parameter": 1.4, "slope_cm-1_per_GPa": 0.7, "kinetic_energy_and_motion": "Ta 90%"}, {"frequency_cm-1": 161, "symmetry": "Eg", "allowed_in": "Raman", "gruneisen_parameter": 2.2, "slope_cm-1_per_GPa": 1.3, "kinetic_energy_and_motion": "Zr 94%"}, {"frequency_cm-1": 172, "symmetry": "A2u", "allowed_in": "infrared", "gruneisen_parameter": 1.61, "slope_cm-1_per_GPa": 1.0, "kinetic_energy_and_motion": "Zr 87%"}, {"frequency_cm-1": 248, "symmetry": "A2u", "allowed_in": "infrared", "gruneisen_parameter": 1.56, "slope_cm-1_per_GPa": 1.4, "kinetic_energy_and_motion": "Zr 66%, Ta 33%"}, {"frequency_cm-1": 289, "symmetry": "A1g", "allowed_in": "Raman", "gruneisen_parameter": 1.38, "slope_cm-1_per_GPa": 1.5, "kinetic_energy_and_motion": "Zr 91%"}, {"frequency_cm-1": 490, "symmetry": "Eg", "allowed_in": "Raman", "gruneisen_parameter": 1.93, "slope_cm-1_per_GPa": 3.5, "kinetic_energy_and_motion": "C 96%; stretches Ta–C and Zr–C"}, {"frequency_cm-1": 493, "symmetry": "Eu", "allowed_in": "infrared", "gruneisen_parameter": 2.0, "slope_cm-1_per_GPa": 3.6, "kinetic_energy_and_motion": "C 91%; stretches Ta–C and Zr–C"}, {"frequency_cm-1": 509, "symmetry": "A2u", "allowed_in": "infrared", "gruneisen_parameter": 1.83, "slope_cm-1_per_GPa": 3.4, "kinetic_energy_and_motion": "C 91%; stretches Zr–C"}, {"frequency_cm-1": 516, "symmetry": "Eu", "allowed_in": "infrared", "gruneisen_parameter": 1.57, "slope_cm-1_per_GPa": 3.0, "kinetic_energy_and_motion": "C 95%; stretches Zr–C"}, {"frequency_cm-1": 544, "symmetry": "A1g", "allowed_in": "Raman", "gruneisen_parameter": 1.61, "slope_cm-1_per_GPa": 3.2, "kinetic_energy_and_motion": "C 97%; stretches Zr–C and Ta–C"}, {"frequency_cm-1": 563, "symmetry": "Eu", "allowed_in": "infrared", "gruneisen_parameter": 1.55, "slope_cm-1_per_GPa": 3.2, "kinetic_energy_and_motion": "C 98%; stretches Zr–C and Ta–C"}, {"frequency_cm-1": 570, "symmetry": "Eg", "allowed_in": "Raman", "gruneisen_parameter": 1.52, "slope_cm-1_per_GPa": 3.2, "kinetic_energy_and_motion": "C 100%; stretches Ta–C and Zr–C"}, {"frequency_cm-1": 570, "symmetry": "A2u", "allowed_in": "infrared", "gruneisen_parameter": 1.48, "slope_cm-1_per_GPa": 3.1, "kinetic_energy_and_motion": "C 98%; stretches Zr–C"}, {"frequency_cm-1": 670, "symmetry": "A2u", "allowed_in": "infrared", "gruneisen_parameter": 1.24, "slope_cm-1_per_GPa": 3.0, "kinetic_energy_and_motion": "C 100%; stretches Zr–C"}, {"frequency_cm-1": 671, "symmetry": "A1g", "allowed_in": "Raman", "gruneisen_parameter": 1.23, "slope_cm-1_per_GPa": 3.0, "kinetic_energy_and_motion": "C 100%; stretches Zr–C and Ta–C"}], "bulk_modulus_GPa": 272, "percent_change_of_axes_for_1_percent_of_volume": {"a": 0.34, "c": 0.33}}, "ground_state": {"method": "r²SCAN", "program": "dft", "energy_above_hull_meV_per_atom": 6, "magnetic_order": "none"}, "notes_on_the_results": {"notes": ["If it's really a metal, free electrons largely hide the infrared lines.", "A separate calculation of its harmonic spectrum, by frozen waves, found no imaginary mode at its own wavevectors."]}, "run_times": {"this_property": ["r²SCAN relaxation in a fixed cell, 5 runs (10 atoms, 675 k-points): from 9 s (2 steps) to 19 s (1 step) on 16 vCPUs (Intel Xeon), summing to 68 s.", "r²SCAN DFPT Γ-point phonons with their ground state, 3 runs (10 atoms, 675 k-points): 18 to 20 min each on 16 vCPUs (Intel Xeon), summing to 57 min.", "Together these used 15 vCPU-hours."]}}